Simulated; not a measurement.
{"formula": "LaCeH2I4", "space_group": "P-6m2", "property": "magnetic ground state among collinear orders", "method": {"name": "r²SCAN+rVV10", "program": "dft", "known_error": "On compounds of Ce, Yb and the actinides in our tests, it told rightly whether a magnet has a net moment or is an antiferromagnet in 29 of 41, and gave moments to 30 of 43 that have no magnetic order. Its competing phases and elements may have used any of our builds. Put on one zero, their energies agreed within 0.13 meV per atom in nine of ten, but about one magnetic run in fifty ended in another state."}, "notes": ["The moments are spins alone, and a site's is that within a sphere whose radius is about 0.4 of its atom's shortest bond.", "r²SCAN leaves the 4f electron of trivalent Ce at the Fermi level, which can make an insulator a metal. A partly filled 4f shell has several states in r²SCAN, and a calculation can end in one that is up to 0.1 eV per atom above the lowest.", "The ground state leaves out spin–orbit coupling, which may narrow its gap.", "The moment on Ce is the spin alone, without the orbital moment, which opposes the spin and is usually larger."], "caution": "Some of these results are doubtful; see the notes after them.", "structure": {"cell": {"a": 4.19, "c": 15.526}, "sites": [["La", "1a", 0, 0, 0], ["Ce", "1b", 0, 0, 0.5], ["H", "1c", "1/3", "2/3", 0], ["H", "1f", "2/3", "1/3", 0.5], ["I", "2h", "1/3", "2/3", 0.3611], ["I", "2i", "2/3", "1/3", 0.1411]], "relaxed_in": "r²SCAN+rVV10", "starting_structure": "a calculated one from the Open Quantum Materials Database"}, "values": {"magnetic_order": "ferromagnetic", "kind_of_order_is_decided_in_this_method": false, "net_moment_μB_per_formula_unit": 1.0, "magnetisation_T": 0.049, "site_moments_μB": {"Ce": 0.95}, "list_of_orders_from_another_structure_or_filling": [{"order": "spins opposed in 2/3 of the Ce–Ce pairs at 4.18 Å, 2/3 at 7.24 Å and all at 15.55 Å", "energy_meV_per_magnetic_atom": -262}, {"order": "spins opposed in 2/3 of the Ce–Ce pairs at 4.18 Å, 1/3 at 7.24 Å and all at 15.55 Å", "energy_meV_per_magnetic_atom": -261}, {"order": "spins opposed in 2/3 of the Ce–Ce pairs at 4.18 Å, 2/3 at 7.24 Å and none at 15.55 Å", "energy_meV_per_magnetic_atom": -237}, {"order": "parallel spins", "energy_meV_per_magnetic_atom": 0}]}, "ground_state": {"method": "r²SCAN+rVV10", "program": "dft", "energy_above_hull_meV_per_atom": 4}, "notes_on_the_results": {"notes": ["Opposed spins lay about as low or lower in the rougher runs, and that order may not have been relaxed in the structure by which parallel spins then gained, so the kind of order isn't decided.", "By their coarse meshes of k-points, the list's energies can be several meV off.", "This is the lowest state found from six collinear starts. The list's distances and energies, per Ce, are from rougher runs with fewer k-points, on the structure to which parallel spins first relaxed. With the two compared states relaxed and with the full k-points, the best other state lies 1.9 meV per Ce higher. The list leaves out further states, from +47 up. In the list, the state at 0 is a metal.", "Parallel spins gain 239 meV per Ce by a distortion that changes the crystal's symmetry, to which an opposed order led, and the comparison allows for that. Much of that gain may come from another filling of the f orbitals, and not from the atoms' moves.", "A distortion to a lower symmetry shifts atoms by up to 0.01 Å, which is averaged out in the structure that is given.", "The list is from before parallel spins gained 239 meV per Ce, so its differences hold much of that gain, and aren't couplings of the spins.", "Its bands and formation energy have no values with spin–orbit coupling, since the further runs for that didn't find the crystal's magnetic state again.", "The sizes of their spin moments in μB with the coupling, and in brackets without it, are: Ce 0.93 (0.94), net 0.99 (1.00) per formula unit.", "Beside the open 4f shell of trivalent Ce, the gap in r²SCAN+rVV10 usually opens at the 4f levels, and one of this size was typically a third of HSE06's in our tests."]}}